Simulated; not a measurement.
{"property": "core-level binding energies and their shifts (XPS)", "surface": "amorphous Al₂O₃ with 7.2 OH per nm²", "species": "N2H4 (hydrazine), adsorbed whole. 1 of its N is bonded to 1 Al of the surface. It donates 1 hydrogen bond.", "structure_from": "r²SCAN+rVV10 in our DFT code relaxed it, after a search with a learned potential. It's the lowest structure found in which the adsorbate stays whole, and its reactions, which may lead lower, weren't searched for. In that functional it lies at -1.51 eV from the clean slab and the free adsorbate.", "series": ["Core levels after adsorption of N2H4 on hydroxylated amorphous oxides, changing the oxide"], "slab": "The slab was cut from a glass that the learned potential PET-MAD-S 1.6 quenched from the melt, and that r²SCAN+rVV10 relaxed to zero stress. Its lower part is held, and carries three split water molecules. That potential placed the water, and annealed the slab, and r²SCAN+rVV10 then chose among several forms. Here its cell has 36 Al, 61 O, 18 H and 2 N in all, on 1.11 nm², which makes 0.90 of the added species per nm². This is one patch of 1.1 nm² of one glass, whose sites differ from each other and from other patches'. The clean face is metastable, as a rearranged form of a slab of 111 atoms lies about 1.0 eV lower in r²SCAN+rVV10.", "definition": "A binding energy is the energy that takes one electron out of that atom's core shell, with the other electrons relaxed and the nuclei held, as in the main line of an X-ray photoelectron spectrum (XPS). It counts from the clean face's vacuum level, with the substrate's own lines held where they are on the clean face, as spectra are aligned in practice. A measured spectrum counts from the sample's Fermi level, and so lies several eV lower, so it's the distances between the lines here, the substrate's included, that compare with one. A shift is this line less the other, so that a positive one is a higher binding energy. Its initial-state part is the change in the depth of the shell's Kohn–Sham level without a hole, and its final-state part is the rest, which is negative where the hole is better screened. Satellites, multiplets and vibrations are left out.", "method": "Plane-wave PAW DFT in VASP 6.6.1, in r²SCAN, HSE06 and PBEsol, all on that one structure, with a cutoff of 450 eV, real-space projectors, Gaussian smearing of 0.05 eV, the Γ point, and the Coulomb kernel cut off across the vacuum. The PAW files are Al_GW, O, H and N_GW. Each energy is the difference of two self-consistent total energies, with and without the hole (ΔSCF). The hole is spherical and has no spin, and the rest of the core is frozen. The runs have no spin. The electron leaves the slab. Our own classical correction turns the thin slab, with a hole in every cell, into a thick solid with one hole. It treats the hole as a charge in a layered dielectric (after Komsa and Pasquarello, Phys. Rev. Lett. 110, 095505, 2013), whose permittivity is the slab's own answer to a field in r²SCAN. With a hole the bands' fillings are held, with few or no empty bands, so VASP's warnings of too few bands and of their order are expected. The energy is minimised until a step gains under 3 meV, or for at most 16 steps (twice, if those still gain over 30), in PBEsol from the ground state's orbitals, and then in each other functional from the last one's. That aims at the state which grows out of the ground state, though where the hole pulls an empty level down, electrons can drift into it. Charges are Bader's, from critic2, and count the hole's own. They're only a rough guide to a shift, since a hole makes its atom's basin swell, and the border between two atoms of one element moves easily. So a species' gain of Bader electrons overstates what the hole draws from the slab, most of all where its atom is bonded to the surface. A bond here is a distance within about 0.4 Å of the sum of two covalent radii.", "scale": "The calculation gives only differences, so each functional is made to match one measured line of each element, which no shift depends on: N 1s at 405.52 eV in NH3 gas (as given by Jana and Herbert, 2023); Al 2p3/2 at 72.7 eV from the Fermi level in aluminium (as given by Preobrajenski et al., 2021), with HSE06 made to match r²SCAN on AlCl3 gas instead; O 1s at 539.9 eV in H2O gas (as given by Ozaki et al., 2016). ", "known_errors": "Our lab check was on OH, water and small molecules on oxides, half of them on TiO₂. r²SCAN missed 14 measured shifts between two lines of one element in one sample by 0.30 eV on average, or 11% of their mean size (HSE06 by 0.31 eV and PBEsol by 0.29 eV), and by 1.1 at most, and had the right sign in 14 of the 14 of 0.2 eV or more. It missed 4 distances between lines of unlike elements by 0.34 eV on average, or 0.16% (HSE06 by 0.26 eV and PBEsol by 0.53 eV), and by 0.5 at most. That met our own marks. The scale of Al is set in a metallic crystal, and carries over to other materials less well. On such scales r²SCAN's binding energies of gases were off from measurements by -0.1 to +0.1 eV for Sn, -1.2 to -0.3 eV for Ti, -1.1 to -0.3 eV for Cr, +0.3 to +0.4 eV for Fe and +0.2 to +0.9 eV for Co (at most 0.3%), and no other element was tested. A distance between such a line and another element's has that error too, and shifts between like compounds should be surer. On the molecules by which we chose the PAW files, r²SCAN's shifts differed on average from those of all-electron PySCF, whose whole core relaxes, by 0.04 eV for N (1%; 8 molecules; 0.02 eV in the final-state part alone), 0.15 eV for Al (6%; 6 molecules; 0.09 eV in the final-state part alone) and 0.03 eV for O (2%; 8 molecules; 0.05 eV in the final-state part alone). In tests on a few insulators and semiconductors, a line moved by 0.03 eV on average and 0.16 at most with the holes twice as far apart, at the same coverage (21 holes, in PBEsol); by 0.03 eV on average and 0.10 at most with a thicker slab (9 holes, in PBEsol); by 0.01 eV on average and 0.08 at most with a finer k-mesh (15 holes, in PBEsol); by 0.03 eV on average and 0.13 at most with a cutoff of 600 eV and exact projectors (9 holes, in r²SCAN). Between our thin slabs of one compound, the distance of the substrate's own lines from each other varies by up to about 0.4 eV (0.7 in SrTiO₃). No shift of a surface species from a free molecule was checked against measurements, and such a one also has the error of the face's vacuum level. The lines are for this coverage, and include the field of the species in the other cells. In three PBEsol tests outside metals, a quarter of the coverage moved a line by 0.14 to 0.37 eV, or 14 to 27% of the species' change to the vacuum level. A line also depends on its structure: bonds 0.02 Å shorter moved one molecule's Hf 4f by 0.22 eV.", "substrate": {"about": "Its own lines are of a hole on one atom near the clean slab's middle, which is only 5 Å under its outermost atoms, moved by their initial-state shifts to the mean of that element's atoms there.", "binding_energy_eV": {"Al 2p3/2": {"r²SCAN": 79.2, "HSE06": 79.16, "PBEsol": 78.93}, "O 1s": {"r²SCAN": 536.03, "HSE06": 535.99, "PBEsol": 536.04}}, "standard_deviation_of_those_atoms'_levels_in_r²SCAN_eV": {"Al": 0.38, "O": 0.44}, "electronic_permittivity_in_the_slab's_middle_in_r²SCAN": 2.8, "change_of_the_vacuum_level_from_the_clean_face's_in_r²SCAN_eV": -0.7}, "lines": [{"line": "N 1s", "atom": "N1", "which_is": "N in N2H4, bonded to 2 H and N, and to Al of the surface", "atoms_like_it_with_itself": 1, "bond_lengths_ang": {"H": [1.02, 1.02], "N": [1.44], "surface Al": [2.07]}, "height_over_the_clean_face's_outermost_heavy_atom_ang": 0.0, "binding_energy_eV": {"r²SCAN": 407.07, "HSE06": 407.13, "PBEsol": 407.02}, "shifts": [{"from": "free N2H4's N bonded to 2 H and N", "eV": {"r²SCAN": 1.11, "HSE06": 1.13, "PBEsol": 1.02}, "initial-state_part_in_r²SCAN_eV": 2.38, "final-state_part_in_r²SCAN_eV": -1.27}], "in_r²SCAN": {"bader_charge_without_and_with_the_hole_e": [-0.92, -1.03], "species'_gain_of_bader_electrons_with_the_hole": 0.12, "correction_for_the_hole's_images_already_included_eV": 2.98}}, {"line": "N 1s", "atom": "N2", "which_is": "N in N2H4, bonded to 2 H and N", "atoms_like_it_with_itself": 1, "bond_lengths_ang": {"H": [1.01, 1.02], "N": [1.44]}, "hydrogen_bonds": ["donated to O, 2.05 Å from the H"], "height_over_the_clean_face's_outermost_heavy_atom_ang": 0.3, "binding_energy_eV": {"r²SCAN": 406.24, "HSE06": 406.32, "PBEsol": 406.18}, "shifts": [{"from": "free N2H4's N bonded to 2 H and N", "eV": {"r²SCAN": 0.29, "HSE06": 0.33, "PBEsol": 0.18}, "initial-state_part_in_r²SCAN_eV": 1.51, "final-state_part_in_r²SCAN_eV": -1.22}], "in_r²SCAN": {"bader_charge_without_and_with_the_hole_e": [-0.8, -0.93], "species'_gain_of_bader_electrons_with_the_hole": 0.13, "correction_for_the_hole's_images_already_included_eV": 2.99}}, {"line": "Al 2p3/2", "atom": "Al3", "which_is": "surface Al bonded to 5 O, and to N of the species", "atoms_like_it_with_itself": 1, "bond_lengths_ang": {"O": [1.82, 1.89, 1.89, 1.96, 2.06], "species N": [2.07]}, "height_over_the_clean_face's_outermost_heavy_atom_ang": -2.0, "binding_energy_eV": {"r²SCAN": 79.85, "HSE06": 79.81, "PBEsol": 79.55}, "shifts": [{"from": "the substrate's own line", "eV": {"r²SCAN": 0.65, "HSE06": 0.66, "PBEsol": 0.62}, "initial-state_part_in_r²SCAN_eV": 0.52, "final-state_part_in_r²SCAN_eV": 0.13}], "in_r²SCAN": {"bader_charge_without_and_with_the_hole_e": [2.51, 2.94], "correction_for_the_hole's_images_already_included_eV": 2.7}}], "agreement_of_the_functionals": {"shifts_whose_sign_they_agree_on": 3, "shifts_whose_sign_they_disagree_on": 0, "their_mean_span": "0.10 eV, or 15% of the shifts' mean size"}, "clean_face's_top_atoms'_binding_energies_in_r²SCAN_eV": ["Al bonded to 5 O, 1.4 Å deep: 79.40", "Al bonded to 5 O, 3.2 Å deep: 79.84", "Al bonded to 6 O, 2.8 Å deep: 79.67", "Al bonded to 4 O, 3.0 Å deep: 79.31"], "structure": {"about": "In Å, with z along the outward normal. The atoms with lines are numbered, and the rest of the species and the slab's nearest atoms follow.", "cell_ang": [[10.363, 0.0, 0.0], [-0.074, 10.699, 0.0], [0.0, 0.0, 23.0]], "atoms": ["N1 0.00 0.00 0.00", "N2 -0.83 -1.15 0.28", "Al3 0.52 0.25 -1.99", "H -1.34 -1.00 1.14", "H -1.48 -1.21 -0.50", "H 0.90 -0.15 0.44", "H -0.40 0.86 0.38", "O 1.58 -1.23 -1.95", "O 1.84 1.44 -1.35", "O -1.08 -0.66 -2.43", "O -0.61 1.79 -2.44", "O 1.51 0.58 -3.77", "H -0.06 -3.37 -0.31", "H 1.57 2.31 -0.98", "Al -1.95 0.79 -3.00", "Al 2.53 -0.99 -3.50", "Al 2.86 1.66 -2.88", "Al -1.07 -2.02 -3.57", "O 0.58 -3.76 -0.90", "Al -0.02 3.14 -3.41", "O -2.00 -3.44 -2.82", "O 0.57 -2.23 -4.13", "O 3.82 0.14 -2.79", "O 3.09 -2.83 -0.01", "Al 2.13 -2.84 -1.44", "O 1.73 3.26 -3.35"]}, "run_times": ["the ground state of a slab in VASP, in PBEsol and then r²SCAN and then HSE06, with its answer to a field (117 atoms): 746 s on 16 vCPUs (AMD EPYC).", "a core hole of a slab in VASP, in PBEsol and then r²SCAN and then HSE06, 3 runs (117 atoms): 295 to 491 s each on 16 vCPUs (AMD EPYC, Intel Xeon)."]}